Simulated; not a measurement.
{"formula": "Sc2Co2Zn15", "space_group": "R-3m", "property": "altermagnetism and spin splitting", "method": {"name": "r²SCAN", "program": "dft", "known_error": "Its classing of a given order agreed with a second analysis for all 137 antiferromagnets in our tests, so it is as sure as the calculated order and structure."}, "notes": ["The remaining notes are on the crystal's structure and ground state.", "r²SCAN puts the magnetic metals Cr, Fe and Co too low in energy beside many of their compounds, so one that has been made can seem unstable, most of all where that element is among its competing phases.", "r²SCAN can give a metal moments that are too large, or that the real one lacks, and can choose the wrong order."], "caution": "The crystal's structure or ground state is in some doubt; see the notes after the results.", "values": {"is_altermagnet": false, "largest_spin_moment_within_a_sphere_μB": 1.65}, "structure": {"cell": {"a": 8.671, "c": 12.7}, "sites": [["Sc", "6c", 0, 0, 0.3255], ["Co", "6c", 0, 0, 0.0954], ["Zn", "9d", 0.5, 0, 0.5], ["Zn", "18f", 0.2894, 0, 0], ["Zn", "18h", 0.1688, 0.8312, 0.1847]], "relaxed_in": "r²SCAN", "starting_structure": "a guess, made by putting other elements into a known structure and scaling its cell"}, "ground_state": {"method": "r²SCAN", "program": "dft", "energy_above_hull_meV_per_atom": 46, "magnetic_order": "antiferromagnetic"}, "notes_on_the_results": {"notes": ["In the calculated order, spins are parallel out to 2.42 Å, and opposed in 1/3 of the Co–Co pairs at 5.32 Å and in 1/3 at 6.56 Å. The real crystal's pattern can be another.", "It isn't an altermagnet, since a translation takes one spin's atoms to the other's, which makes the two spins' bands the same at every k-point. None of the orders that were searched is one.", "The remaining notes are on the crystal's structure and ground state.", "In its magnetic order, a distortion shifts atoms by up to 0.01 Å, which is averaged out in the structure that is given."]}}